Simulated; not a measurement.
{"material": "amorphous Zr₃₈La₂₉Hf₁₉Nb₁₄ oxide", "family": "optical oxide films and glasses", "design": {"base": "Zr", "second": "Nb", "second_percent": 14, "third": "Hf", "third_percent": 19, "fourth": "La", "fourth_percent": 29}, "nominal_atomic_percent": {"Hf": 6.5, "La": 9.91, "Nb": 4.79, "O": 65.81, "Zr": 12.99}, "method": "One cell of this glass, which learned potentials quenched from the melt and DFT then relaxed. One cell's values scatter about the glass's. Springs kept the hot anions from pairing. So fast a quench leaves more disorder than a real glass has, and the composition may really crystallise or unmix. VASP then calculated the cells in r²SCAN+rVV10 at one k-point, without spin. A cell counts as relaxed if no force is over 0.15 eV/Å. A learned potential proposes how the ions follow a strain or a field, and directions in which it slides are pinned. That can leave one cell's modulus a fifth too high. The moduli are Voigt's averages, an upper bound. Neighbours are counted within 1.32 times the cation's usual distance to its three nearest anions, and their means are over the cations. The mean bond length averages each kind of bond's median. The formation energy is from the elements' crystals and molecules, whose runs had their own cutoff and k-meshes, with no correction. The electrons' responses are plain r²SCAN's. The spectrum is of independent electrons on a finer mesh, with the empty bands raised by HSE06's shift. Tauc's line is fitted where α is 30,000 to 200,000 per cm, and no gap is given where it ends well below the cells' lowest transitions. The index is at 633 nm, from ε∞ in a finite field, with that spectrum's dispersion.", "check_against_measurements": {"summary": "Against measurements on dense films and bulk glasses of oxides and oxynitrides, this method's mean error, and its root-mean-square error in a change, were: density 1% low and 5% (45 cases); Young's modulus 18% low and 21% (29 cases); index 1% high and 3% (34 cases); dielectric constant κ 3% low and 37% (76 cases); Tauc gap 13% low and 23% (31 cases, and 1 with no value). Over amorphous materials of all sorts, they were 1% high and 2% for 50 bond lengths, and 1% high and 13% for 53 coordination numbers. No formation energy or thermal conductivity was compared.", "properties": {"density": {"bar": "met", "least_change_taken_as_resolved": "12%"}, "Young's modulus": {"bar": "missed, with an error in a change of 21% (23% among films), against a bar of 11% and 64% for predicting no change", "least_change_taken_as_resolved": "26%"}, "refractive index": {"bar": "missed, with an error in a change of 4.1% among films, against a bar of 3.5% and 19% for predicting no change", "least_change_taken_as_resolved": "7%"}, "dielectric constant κ": {"bar": "missed, with an error in a change of 37% (45% among films), against a bar of 15% and 90% for predicting no change", "least_change_taken_as_resolved": "57%"}, "Tauc gap": {"bar": "missed, with an error in a change of 23%, against a bar of 9% and 39% for predicting no change", "least_change_taken_as_resolved": "26%"}, "mean bond length": {"bar": "missed, with an error in a change of 2.7% among films, against a bar of 2% and 22% for predicting no change", "least_change_taken_as_resolved": "4%"}, "mean coordination number": {"bar": "missed, with an error in a change of 13% (15% among films), against a bar of 10% and 69% for predicting no change", "least_change_taken_as_resolved": "17%"}}}, "known_limit": "In the comparison with measurements, five of nine films with much La or Zr had a calculated κ of 1.6 to 1.8 times the measured one, though two of LaLuO₃ had a third too little. So a rise in κ that comes from adding either may not be real.", "atoms_in_the_cell": {"Hf": 6, "La": 10, "Nb": 6, "O": 68, "Zr": 13}, "density_g_per_cm3": 6.513, "youngs_modulus_gpa": 126.558, "mean_coordination": 6.886, "mean_bond_length_angstrom": 2.241, "formation_energy_ev_per_atom": -3.609, "static_dielectric_constant": 24.545, "refractive_index": 2.183, "tauc_gap_ev": 4.578, "bulk_modulus_gpa": 132.299, "shear_modulus_gpa": 47.203, "electronic_dielectric_constant": 4.594, "hse06_gap_between_levels_at_gamma_ev": 4.66, "failures": [], "structure_from_the_learned_potential": {"cubic_cell_side_angstrom": 11.063, "positions_angstrom": {"Hf": [[4.922, 1.6, 5.091], [3.978, 4.373, 7.394], [8.902, 4.979, 5.241], [2.646, 0.146, 3.431], [5.819, 8.262, 1.951], [3.875, 6.331, 10.748]], "La": [[2.32, 7.536, 7.513], [8.097, 9.9, 5.251], [0.951, 4.555, 9.313], [3.087, 10.097, 11.052], [5.14, 2.502, 10.153], [10.58, 5.115, 2.005], [10.511, 10.168, 2.186], [1.594, 3.759, 4.838], [6.048, 7.196, 8.022], [10.031, 2.059, 7.164]], "Nb": [[10.994, 7.425, 4.818], [4.955, 5.41, 4.495], [6.839, 10.219, 10.245], [10.287, 10.876, 9.677], [7.842, 4.368, 8.196], [2.216, 1.348, 8.466]], "O": [[1.284, 0.466, 9.988], [8.202, 6.393, 9.201], [9.723, 4.297, 8.454], [7.966, 3.369, 6.639], [3.169, 2.099, 3.824], [7.421, 3.241, 9.736], [5.37, 9.246, 9.357], [10.386, 3.526, 5.291], [5.846, 10.781, 5.912], [1.423, 1.393, 6.584], [6.733, 6.421, 1.927], [4.366, 4.535, 0.397], [4.816, 0.196, 3.545], [10.613, 3.419, 0.173], [2.065, 4.946, 6.872], [2.593, 2.533, 0.335], [0.921, 6.129, 3.7], [6.851, 5.296, 4.446], [1.18, 8.145, 1.83], [10.427, 6.143, 6.217], [2.556, 8.082, 10.04], [10.613, 1.668, 2.724], [9.91, 6.865, 0.544], [4.411, 3.684, 5.497], [6.438, 0.329, 8.774], [0.873, 10.784, 4.246], [5.823, 6.706, 10.368], [0.704, 2.452, 8.716], [8.295, 0.035, 2.912], [4.524, 8.706, 6.797], [3.388, 9.312, 3.075], [1.692, 0.15, 1.652], [7.689, 2.424, 1.815], [9.239, 1.385, 9.307], [1.922, 8.016, 4.964], [3.251, 5.254, 3.421], [8.29, 4.688, 0.754], [7.143, 0.779, 0.141], [0.197, 6.951, 8.953], [1.391, 3.529, 2.369], [2.52, 10.323, 7.833], [3.577, 5.984, 8.758], [1.725, 5.8, 0.215], [3.188, 10.702, 5.393], [6.418, 9.126, 3.663], [5.452, 10.128, 0.967], [4.672, 7.296, 3.947], [7.386, 8.601, 0.614], [9.504, 6.365, 3.916], [11.016, 9.478, 10.861], [10.029, 8.854, 4.131], [3.989, 7.518, 1.342], [0.079, 8.509, 6.593], [6.687, 1.869, 4.156], [3.134, 3.134, 8.79], [8.618, 9.816, 9.685], [5.26, 3.996, 2.998], [7.966, 5.924, 6.849], [8.809, 3.949, 3.427], [3.855, 0.621, 9.503], [5.838, 4.582, 8.231], [4.302, 1.538, 7.075], [4.623, 6.064, 6.269], [8.162, 8.514, 7.177], [10.117, 0.788, 0.421], [9.264, 0.764, 5.393], [4.905, 1.948, 1.387], [10.778, 10.79, 7.854]], "Zr": [[7.866, 6.653, 0.131], [6.342, 0.747, 2.185], [2.603, 7.314, 3.041], [8.753, 2.467, 0.002], [0.678, 7.586, 10.933], [1.185, 10.437, 6.205], [7.11, 4.417, 2.441], [3.493, 3.484, 1.929], [0.807, 1.972, 0.981], [9.529, 7.208, 7.742], [8.935, 1.85, 3.724], [4.658, 9.33, 4.783], [4.778, 10.658, 7.751]]}}, "structure_relaxed_by_dft": {"cubic_cell_side_angstrom": 11.049, "positions_angstrom": {"Hf": [[4.922, 1.6, 5.086], [3.982, 4.336, 7.384], [8.871, 4.975, 5.24], [2.65, 0.151, 3.422], [5.811, 8.251, 1.949], [3.862, 6.325, 10.734]], "La": [[2.325, 7.492, 7.485], [8.073, 9.905, 5.234], [0.989, 4.542, 9.306], [3.088, 10.063, 0.002], [5.126, 2.484, 10.146], [10.582, 5.118, 2.0], [10.503, 10.162, 2.188], [1.592, 3.739, 4.835], [6.034, 7.18, 8.003], [10.021, 2.072, 7.15]], "Nb": [[10.964, 7.414, 4.816], [4.942, 5.405, 4.487], [6.842, 10.207, 10.235], [10.289, 10.876, 9.66], [7.834, 4.368, 8.203], [2.21, 1.342, 8.448]], "O": [[1.276, 0.441, 9.961], [8.177, 6.376, 9.183], [9.706, 4.287, 8.463], [7.957, 3.377, 6.629], [3.175, 2.109, 3.813], [7.407, 3.227, 9.723], [5.383, 9.233, 9.332], [10.367, 3.529, 5.27], [5.834, 10.78, 5.912], [1.431, 1.404, 6.574], [6.721, 6.413, 1.926], [4.371, 4.536, 0.404], [4.81, 0.201, 3.543], [10.606, 3.423, 0.171], [2.06, 4.911, 6.863], [2.604, 2.53, 0.31], [0.932, 6.119, 3.713], [6.845, 5.308, 4.437], [1.163, 8.137, 1.834], [10.394, 6.14, 6.213], [2.559, 8.054, 10.033], [10.622, 1.669, 2.728], [9.889, 6.844, 0.533], [4.405, 3.677, 5.487], [6.411, 0.367, 8.791], [0.874, 10.757, 4.228], [5.803, 6.717, 10.357], [0.688, 2.433, 8.726], [8.301, 0.038, 2.904], [4.51, 8.693, 6.782], [3.39, 9.31, 3.061], [1.705, 0.158, 1.64], [7.69, 2.421, 1.826], [9.224, 1.382, 9.289], [1.923, 8.024, 4.977], [3.254, 5.26, 3.407], [8.271, 4.673, 0.74], [7.161, 0.771, 0.158], [0.198, 6.938, 8.935], [1.398, 3.527, 2.351], [2.511, 10.312, 7.808], [3.547, 5.934, 8.758], [1.709, 5.789, 0.237], [3.186, 10.707, 5.378], [6.411, 9.139, 3.643], [5.446, 10.112, 0.951], [4.676, 7.297, 3.95], [7.388, 8.59, 0.619], [9.497, 6.362, 3.91], [10.991, 9.461, 10.846], [10.006, 8.849, 4.132], [3.983, 7.508, 1.349], [0.065, 8.499, 6.588], [6.691, 1.86, 4.16], [3.119, 3.107, 8.779], [8.614, 9.796, 9.652], [5.253, 3.989, 3.014], [7.944, 5.922, 6.843], [8.799, 3.957, 3.419], [3.837, 0.603, 9.494], [5.817, 4.551, 8.236], [4.287, 1.555, 7.076], [4.594, 6.049, 6.272], [8.119, 8.503, 7.144], [10.114, 0.796, 0.416], [9.28, 0.761, 5.379], [4.916, 1.95, 1.395], [10.776, 10.789, 7.831]], "Zr": [[7.847, 6.639, 0.13], [6.349, 0.727, 2.194], [2.594, 7.314, 3.04], [8.744, 2.475, 0.005], [0.66, 7.575, 10.906], [1.168, 10.412, 6.187], [7.099, 4.406, 2.434], [3.497, 3.474, 1.926], [0.813, 1.98, 0.979], [9.501, 7.215, 7.731], [8.943, 1.862, 3.723], [4.647, 9.326, 4.781], [4.77, 10.644, 7.751]]}}, "run_times": ["melt and quench on the learned potential PET-MAD-S 1.6 (with VASP's single points, to correct its pressure), 6 runs (97 to 103 atoms): 4,197 to 6,895 s each on 4 vCPUs (AMD EPYC, Intel Xeon).", "r²SCAN+rVV10 relaxation in VASP, 6 runs (97 to 103 atoms): 383 to 1,221 s each on 16 vCPUs (AMD EPYC, Intel Xeon).", "r²SCAN response to a field in VASP, 4 runs (97 to 103 atoms): 2,006 to 5,385 s each on 16 vCPUs (AMD EPYC, Intel Xeon).", "r²SCAN+rVV10 force constants in VASP, 4 runs (97 to 103 atoms): 628 to 1,147 s each on 16 vCPUs (AMD EPYC, Intel Xeon).", "r²SCAN+rVV10 elastic constants in VASP, 6 runs (97 to 103 atoms): 1,454 to 3,509 s each on 16 vCPUs (AMD EPYC, Intel Xeon).", "HSE06 levels in VASP, 4 runs (97 to 103 atoms): 402 to 541 s each on 16 vCPUs (AMD EPYC, Intel Xeon).", "r²SCAN optical spectrum in VASP, 4 runs (97 to 103 atoms): 783 to 1,644 s each on 16 vCPUs (AMD EPYC, Intel Xeon).", "r²SCAN response to a field in VASP (again, by damped steps, as the Born charges had missed their sum rule) (103 atoms): 3,562 s on 16 vCPUs (Intel Xeon)."]}